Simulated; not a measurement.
{"material": "amorphous SiO₂/largely crystalline HfO₂ with an oxide layer of 50% In and 50% Ti", "family": "dipole layers between amorphous silica and largely crystalline hafnia", "design": {"dopant": "In", "codopant": "Ti", "share": 50}, "added_cations_1e14_per_cm2": {"In": 3.63, "Ti": 3.63}, "method": "Learned potentials made this structure. NEP89 quenched the two films, and PET-MAD relaxed them, and then, with every mass set to 25 u, melted the middle of the stack at 5000 K, held it at 3200 K for 4.5 ps, cooled it to 1400 K in 9 ps and then to 100 K, and relaxed it. r²SCAN at 500 eV (PAW, Γ point, dipole correction) then relaxed it for up to 12 steps, towards 0.12 eV/Å. Atoms tagged 0 stayed where the potentials put them, and those tagged 2 moved as one body. The undoped stacks' and crystalline oxides' values were calculated beforehand in the DFT code, with the same PAW files. A threshold shift is the vacuum step of a blank, which is the same stack with a layer of HfO₂, less this stack's.", "check_against_measurements": "This method missed its check: for six elements, differences between mean shifts were 0.32 V off, where 0.25 was allowed and predicting no change gives 0.44. That supports a large change's direction, and not its size. The other quantities are unchecked. No measured shift was compared for In. Measured with Ti alone, in other stacks: about +0.25 V for 1 nm of its oxide (Maeng et al., Applied Physics Letters 96, 082905, 2010).", "limits": "There is no silicon channel, gate metal or fixed charge, and the layer was put at the interface by hand. The potentials have no explicit long-range electrostatics. PET-MAD's energies favour large dipoles more than r²SCAN's do, so it probably exaggerates differences between layers. The slab's free faces can set its gap. The melt's height is fixed by an assumed volume for each oxide, which the added thickness mostly repeats.", "note": "This is one small glass. Its step scatters from glass to glass by 0.6 to 1.2 V, depending on the layer, so only the mean of many is a prediction. A state's shares are as the DFT code divides it among the atoms, and another division would give other shares.", "zero_of_the_shifts": "The blank only adds HfO₂ to HfO₂, which should shift nothing, yet its vacuum step lies 0.26 ± 0.05 V from that of the stack with no layer, for an unknown cause. So the zero of these shifts is unsure by about that much, and those from the blank were mostly more negative than the measured ones. This layer's mean shift is negative from the blank and positive from the stack with no layer, so the calculation doesn't show which way it moves a threshold.", "threshold_shift_of_all_cells_V": {"mean": -0.048, "standard_error": 0.059, "cells": 126, "mean_from_the_stack_with_no_layer": 0.223}, "r2SCAN": {"vacuum_step_hafnia_less_silica_eV": -2.606, "slab_gap_eV": 2.802, "highest_filled_state_shares": {"Si": 0.04, "O": 0.95, "Hf": 0.0, "Ti": 0.01, "In": 0.0}, "lowest_empty_state_shares": {"Si": 0.01, "O": 0.42, "Hf": 0.07, "Ti": 0.25, "In": 0.24}, "threshold_shift_V": 1.985, "largest_force_left_eV_per_angstrom": 0.095, "dopants": {"In": {"effective_coordination_number": 5.1, "oxygen_bond_angstrom": 2.165, "share_of_its_oxygens_on_Si": 0.28, "share_of_its_oxygens_on_Hf": 0.67}, "Ti": {"effective_coordination_number": 3.98, "oxygen_bond_angstrom": 1.843, "share_of_its_oxygens_on_Si": 0.69, "share_of_its_oxygens_on_Hf": 0.19}}, "Si_O_Si_bridges": 40, "oxygens_on_one_Si": 17, "O_O_bonds": 0}, "structure_from_the_learned_potentials": {"cell_angstrom": [10.5, 10.5, 29.0], "elements": "Si O O Si Si O O O O Si O O O Si O Si O Si O O O O Si O Si Si Si Si O O Si O O O Si Si Si Si O O O O Si O O O Si O O O O O O O O Si O O O O O O O O O Si O Si O Si O Si O O O Hf O O Hf O Hf Hf Hf O O Hf Hf O Hf O O O Hf O Hf O O O O O Hf Hf O O Hf O Hf O O O O O O Hf Hf O O Hf O O O O O Hf O Hf O O O Hf O Hf O O O Hf Hf O O Hf O O O O Ti O O O O In Ti O Ti O Ti O O O O O In O O O In In", "tags": "0111101011101010110111000111001100110100100001010011111111011110001000012122112121212112222112111121222122111121111221221211222222122112121121211111111111111111111111", "positions_angstrom": [[6.169, 8.598, 8.435], [9.05, 2.045, 13.146], [9.842, 3.189, 9.554], [9.483, 10.097, 10.811], [5.834, 4.902, 15.168], [3.147, 6.063, 6.676], [1.856, 4.886, 16.465], [7.966, 6.501, 5.932], [5.484, 7.814, 9.705], [8.2, 8.064, 12.219], [4.729, 0.951, 17.29], [3.481, 0.656, 8.095], [8.351, 4.28, 11.103], [1.668, 5.991, 7.366], [7.017, 7.984, 13.337], [1.436, 3.488, 6.066], [8.142, 7.745, 15.847], [0.027, 1.603, 12.656], [7.749, 8.847, 8.626], [5.079, 1.699, 14.384], [5.01, 1.168, 10.114], [0.095, 0.227, 11.783], [9.06, 3.06, 6.412], [9.16, 4.525, 7.056], [2.323, 1.757, 8.283], [10.108, 4.018, 10.984], [6.751, 4.256, 11.284], [2.008, 6.089, 10.359], [2.502, 4.258, 5.053], [5.231, 5.897, 5.276], [8.807, 7.852, 9.377], [0.858, 4.965, 10.388], [0.892, 1.212, 8.804], [1.892, 6.64, 8.845], [4.942, 6.766, 10.847], [0.304, 5.013, 15.977], [6.396, 6.218, 6.419], [1.235, 10.342, 14.652], [6.425, 4.864, 7.357], [9.197, 1.808, 7.446], [9.619, 7.696, 12.939], [5.918, 7.503, 7.275], [6.14, 3.351, 6.78], [2.119, 2.193, 6.73], [5.834, 2.175, 7.849], [3.086, 2.785, 9.409], [3.899, 4.96, 5.703], [4.417, 7.792, 11.986], [10.445, 3.09, 5.472], [4.702, 3.563, 6.03], [4.739, 4.292, 14.123], [3.995, 2.699, 12.042], [3.634, 5.827, 10.475], [0.499, 2.822, 11.747], [6.093, 5.763, 11.442], [4.379, 2.645, 10.443], [5.659, 3.642, 10.207], [8.951, 0.719, 9.793], [7.493, 2.953, 5.897], [6.503, 3.25, 12.609], [8.183, 7.243, 10.776], [10.01, 8.825, 9.915], [0.927, 1.277, 13.976], [9.209, 6.753, 8.263], [0.376, 6.528, 6.445], [5.028, 0.92, 8.514], [8.241, 9.616, 11.739], [9.854, 1.72, 8.928], [5.696, 10.062, 8.014], [9.309, 6.097, 6.815], [1.32, 4.409, 7.426], [5.033, 2.909, 13.284], [7.287, 10.103, 22.129], [7.398, 0.723, 18.184], [2.034, 2.368, 23.894], [5.538, 3.739, 22.419], [7.335, 8.674, 18.428], [1.671, 7.086, 11.645], [3.789, 6.322, 23.522], [1.968, 8.665, 20.204], [2.037, 3.738, 22.422], [5.684, 9.892, 18.371], [9.037, 8.989, 22.422], [5.504, 0.894, 19.871], [5.54, 5.177, 23.945], [7.305, 2.047, 19.873], [0.275, 7.46, 19.872], [7.286, 7.577, 21.938], [0.289, 6.324, 23.522], [0.284, 7.576, 21.937], [9.037, 7.619, 23.895], [5.506, 8.704, 20.226], [10.13, 7.862, 16.184], [5.539, 10.427, 23.945], [2.143, 4.572, 18.49], [7.363, 4.72, 14.716], [9.066, 0.966, 20.159], [0.298, 3.529, 18.419], [2.034, 7.617, 23.897], [2.271, 0.94, 19.432], [2.037, 8.988, 22.423], [7.289, 6.324, 23.521], [3.782, 7.576, 21.938], [7.283, 3.334, 18.295], [0.288, 1.075, 23.52], [0.287, 10.102, 22.131], [0.406, 1.98, 19.746], [8.963, 3.468, 20.284], [2.05, 3.373, 20.297], [1.84, 6.164, 19.658], [0.284, 2.326, 21.935], [3.831, 6.044, 18.035], [0.149, 0.516, 18.233], [8.91, 4.66, 18.62], [7.232, 7.28, 19.841], [9.037, 10.427, 23.945], [3.781, 2.326, 21.936], [5.512, 4.754, 18.597], [0.289, 4.853, 22.132], [2.038, 10.426, 23.946], [10.184, 5.012, 12.528], [5.535, 2.369, 23.891], [9.158, 6.183, 19.928], [3.738, 7.484, 19.708], [2.04, 5.176, 23.947], [3.788, 1.075, 23.52], [9.035, 2.369, 23.891], [3.788, 4.852, 22.132], [5.535, 7.618, 23.893], [9.038, 3.74, 22.419], [0.154, 6.292, 14.961], [7.288, 1.075, 23.518], [3.787, 10.102, 22.132], [10.454, 9.591, 15.308], [5.405, 6.231, 20.022], [5.537, 8.99, 22.421], [3.837, 2.058, 19.871], [7.283, 2.328, 21.935], [5.606, 3.48, 20.269], [8.962, 10.024, 18.743], [9.039, 5.177, 23.945], [9.049, 8.743, 20.362], [7.288, 4.854, 22.129], [4.193, 8.517, 14.65], [0.448, 6.469, 13.023], [10.163, 8.415, 18.154], [7.901, 2.072, 15.528], [2.305, 0.136, 15.891], [3.871, 8.907, 18.239], [4.327, 0.002, 15.343], [6.552, 8.017, 15.122], [5.44, 6.453, 15.518], [3.094, 8.012, 13.174], [10.076, 3.744, 15.367], [8.54, 3.236, 14.419], [3.806, 3.452, 18.425], [7.238, 5.852, 18.338], [6.042, 9.474, 16.183], [1.698, 7.944, 16.795], [10.008, 5.738, 17.24], [3.254, 6.827, 16.006], [2.455, 6.551, 14.019], [5.553, 4.119, 16.571], [1.955, 9.42, 13.526], [1.932, 9.851, 17.891], [6.277, 2.117, 16.635]]}, "structure_after_r2SCAN": {"cell_angstrom": [10.5, 10.5, 29.0], "elements": "Si O O Si Si O O O O Si O O O Si O Si O Si O O O O Si O Si Si Si Si O O Si O O O Si Si Si Si O O O O Si O O O Si O O O O O O O O Si O O O O O O O O O Si O Si O Si O Si O O O Hf O O Hf O Hf Hf Hf O O Hf Hf O Hf O O O Hf O Hf O O O O O Hf Hf O O Hf O Hf O O O O O O Hf Hf O O Hf O O O O O Hf O Hf O O O Hf O Hf O O O Hf Hf O O Hf O O O O Ti O O O O In Ti O Ti O Ti O O O O O In O O O In In", "tags": "0111101011101010110111000111001100110100100001010011111111011110001000012122112121212112222112111121222122111121111221221211222222122112121121211111111111111111111111", "positions_angstrom": [[6.169, 8.598, 8.435], [8.892, 2.01, 13.029], [9.826, 3.188, 9.553], [9.445, 10.104, 10.793], [5.65, 4.936, 15.119], [3.147, 6.063, 6.676], [1.583, 4.764, 16.363], [7.966, 6.501, 5.932], [5.475, 7.818, 9.715], [8.136, 8.088, 12.2], [4.464, 0.919, 17.223], [3.481, 0.656, 8.095], [8.304, 4.263, 11.091], [1.668, 5.991, 7.366], [6.906, 7.99, 13.269], [1.436, 3.488, 6.066], [7.925, 7.768, 15.802], [-0.092, 1.623, 12.634], [7.749, 8.847, 8.626], [4.908, 1.746, 14.365], [4.999, 1.172, 10.115], [0.045, 0.248, 11.769], [9.06, 3.06, 6.412], [9.16, 4.525, 7.056], [2.323, 1.757, 8.283], [10.076, 4.027, 10.964], [6.712, 4.27, 11.28], [1.984, 6.089, 10.35], [2.502, 4.258, 5.053], [5.231, 5.897, 5.276], [8.801, 7.85, 9.37], [0.855, 4.955, 10.38], [0.892, 1.212, 8.804], [1.892, 6.64, 8.845], [4.913, 6.778, 10.846], [0.042, 4.923, 15.868], [6.396, 6.218, 6.419], [1.064, 10.347, 14.588], [6.425, 4.864, 7.357], [9.197, 1.808, 7.446], [9.539, 7.753, 12.978], [5.918, 7.503, 7.275], [6.14, 3.351, 6.78], [2.119, 2.193, 6.73], [5.834, 2.175, 7.849], [3.076, 2.803, 9.385], [3.899, 4.96, 5.703], [4.353, 7.806, 11.978], [10.445, 3.09, 5.472], [4.702, 3.563, 6.03], [4.598, 4.352, 14.016], [3.933, 2.7, 11.995], [3.606, 5.829, 10.502], [0.439, 2.857, 11.786], [6.058, 5.776, 11.458], [4.357, 2.647, 10.412], [5.632, 3.65, 10.211], [8.93, 0.723, 9.773], [7.493, 2.953, 5.897], [6.446, 3.268, 12.636], [8.176, 7.242, 10.776], [9.996, 8.825, 9.925], [0.755, 1.309, 13.989], [9.209, 6.753, 8.263], [0.376, 6.528, 6.445], [5.028, 0.92, 8.514], [8.19, 9.633, 11.711], [9.854, 1.72, 8.928], [5.696, 10.062, 8.014], [9.309, 6.097, 6.815], [1.32, 4.409, 7.426], [4.927, 2.946, 13.246], [6.981, 9.953, 22.005], [7.121, 0.64, 18.077], [1.727, 2.217, 23.77], [5.231, 3.589, 22.295], [7.024, 8.585, 18.326], [1.615, 7.124, 11.606], [3.483, 6.172, 23.398], [1.674, 8.547, 20.082], [1.731, 3.587, 22.297], [5.399, 9.827, 18.254], [8.73, 8.839, 22.298], [5.212, 0.78, 19.78], [5.234, 5.027, 23.821], [7.011, 1.936, 19.744], [-0.026, 7.342, 19.729], [6.979, 7.427, 21.813], [-0.017, 6.174, 23.398], [-0.022, 7.426, 21.813], [8.731, 7.468, 23.771], [5.199, 8.59, 20.114], [9.922, 7.82, 16.032], [5.232, 10.277, 23.82], [1.835, 4.459, 18.355], [7.188, 4.742, 14.729], [8.765, 0.841, 20.062], [-0.006, 3.415, 18.307], [1.728, 7.467, 23.773], [1.984, 0.824, 19.32], [1.73, 8.838, 22.299], [6.982, 6.174, 23.397], [3.476, 7.426, 21.814], [6.985, 3.239, 18.173], [-0.019, 0.924, 23.395], [-0.019, 9.951, 22.007], [0.094, 1.871, 19.62], [8.665, 3.346, 20.153], [1.75, 3.241, 20.173], [1.533, 6.05, 19.516], [-0.023, 2.175, 21.811], [3.554, 5.975, 17.923], [-0.146, 0.423, 18.128], [8.618, 4.562, 18.491], [6.94, 7.177, 19.716], [8.731, 10.277, 23.821], [3.474, 2.175, 21.812], [5.215, 4.665, 18.494], [-0.018, 4.703, 22.008], [1.732, 10.276, 23.822], [10.109, 5.065, 12.462], [5.228, 2.218, 23.766], [8.873, 6.062, 19.806], [3.455, 7.383, 19.581], [1.734, 5.026, 23.822], [3.481, 0.924, 23.396], [8.728, 2.218, 23.767], [3.481, 4.702, 22.007], [5.228, 7.468, 23.769], [8.731, 3.589, 22.295], [-0.044, 6.228, 14.887], [6.982, 0.925, 23.394], [3.48, 9.951, 22.008], [10.285, 9.56, 15.196], [5.108, 6.121, 19.925], [5.23, 8.839, 22.296], [3.55, 1.955, 19.73], [6.976, 2.178, 21.81], [5.31, 3.359, 20.154], [8.666, 9.922, 18.627], [8.732, 5.027, 23.821], [8.75, 8.617, 20.239], [6.982, 4.704, 22.005], [4.008, 8.502, 14.603], [0.366, 6.504, 12.983], [9.858, 8.313, 18.026], [7.648, 2.01, 15.388], [2.104, 0.095, 15.852], [3.617, 8.802, 18.093], [4.1, -0.002, 15.244], [6.365, 8.046, 15.036], [5.264, 6.482, 15.486], [2.949, 8.043, 13.073], [9.795, 3.683, 15.23], [8.26, 3.182, 14.278], [3.511, 3.372, 18.312], [6.943, 5.757, 18.237], [5.845, 9.518, 16.069], [1.441, 7.88, 16.737], [9.746, 5.638, 17.14], [3.066, 6.86, 15.945], [2.262, 6.61, 13.979], [5.278, 4.102, 16.47], [1.863, 9.496, 13.454], [1.664, 9.774, 17.795], [6.002, 2.082, 16.485]]}, "run_times": ["melt and quench of 2 cells with the learned potential PET-MAD, 64 runs (166 atoms): 2,006 to 6,057 s each on 4 vCPUs (AMD EPYC, Intel Xeon).", "r²SCAN relaxation, 127 runs (166 atoms): 87 to 971 s each on 16 vCPUs (AMD EPYC, Intel Xeon).", "HSE06 single point, 4 runs (166 atoms): 554 to 1,938 s each on 16 vCPUs (AMD EPYC, Intel Xeon)."]}